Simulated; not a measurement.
{"formula": "Li3Ta7O19", "space_group": "P6_3/m", "property": "electronic permittivity and Born charges", "method": {"name": "HSE06 perturbation theory, with the ions held, on the structure from r²SCAN", "program": "dft", "known_error": "In our tests of HSE06 on 19 crystals without moments, the electronic permittivity was typically 2% from the measured one, and at worst 35% too low."}, "notes": ["The indices and the reflectance, at normal incidence, hold well below the gap and above the vibrations, and the polarisability is by Clausius and Mossotti's relation. A single permittivity is a mean over directions, and the single index and the reflectance follow from the mean electronic permittivity. The principal indices are listed lowest first, and the birefringence is their spread.", "Tensors have x along a and y in the plane of a and b, and a Born tensor is that of the atom at its site's listed position, with a row for each direction of the field. An element's sites are numbered in the structure's order.", "The values leave out spin–orbit coupling.", "The remaining notes are on the crystal's structure and ground state.", "In a wide-gap oxide of Ti, V, Nb, Ta, Mo or W, the gap in r²SCAN is typically 0 to 15% below the measured edge of absorption, by our tests."], "caution": "Some of these results are doubtful; see the notes after them.", "values": {"electronic_permittivity": 4.58, "refractive_index": 2.14, "principal_refractive_indices": [2.129, 2.129, 2.162], "birefringence": 0.033, "reflectance_below_the_gap": 0.132, "electronic_polarisability_Å3_per_formula_unit": 43.7, "electronic_permittivity_tensor": [[4.53, 0, 0], [0, 4.53, 0], [0, 0, 4.68]], "born_charges_e": [{"site": "Li", "mean": 1.19, "tensor": [[1.43, -0.03, -0.05], [-0.07, 0.82, -0.02], [0, -0.12, 1.32]]}, {"site": "Ta1", "mean": 7.21, "tensor": [[6.09, -0.36, 0], [0.36, 6.09, 0], [0, 0, 9.44]]}, {"site": "Ta2", "mean": 7.14, "tensor": [[6.61, -0.07, -0.32], [-0.11, 7.59, 0.6], [0.14, 0.42, 7.23]]}, {"site": "O1", "mean": -2.74, "tensor": [[-3.47, 0.28, 0], [-0.28, -3.47, 0], [0, 0, -1.29]]}, {"site": "O2", "mean": -2.85, "tensor": [[-3.64, -0.15, 0], [0.15, -3.64, 0], [0, 0, -1.28]]}, {"site": "O3", "mean": -2.78, "tensor": [[-1.09, 0.03, 0], [-0.04, -1.27, 0], [0, 0, -5.99]]}, {"site": "O4", "mean": -2.86, "tensor": [[-1.54, 0.51, 0.64], [0.44, -2.57, -1.13], [0.75, -1.51, -4.47]]}, {"site": "O5", "mean": -2.82, "tensor": [[-4.25, 1.26, -0.05], [1.4, -3.08, -0.03], [0.07, -0.11, -1.13]]}]}, "structure": {"cell": {"a": 6.243, "c": 19.921}, "sites": [["Li", "6g", 0.5, 0, 0], ["Ta", "2b", 0, 0, 0], ["Ta", "12i", 0.0289, 0.3341, 0.155], ["O", "4e", 0, 0, 0.1639], ["O", "4f", "1/3", "2/3", 0.1407], ["O", "6h", 0.0708, 0.3627, 0.25], ["O", "12i", 0.0558, 0.2903, 0.0547], ["O", "12i", 0.088, 0.4217, 0.6496]], "relaxed_in": "r²SCAN", "starting_structure": "a calculated one from the Materials Project"}, "ground_state": {"method": "r²SCAN", "program": "dft", "energy_above_hull_meV_per_atom": 66, "magnetic_order": "none"}, "notes_on_the_results": {"notes": ["The structure's stability wasn't tested in HSE06. In r²SCAN a vibration at Γ is imaginary, at 209i cm⁻¹."]}, "run_times": {"this_property": ["HSE06 single point (58 atoms, 9 k-points): 54 s on 16 vCPUs (Intel Xeon).", "HSE06 DFPT permittivity and Born charges with their ground state (58 atoms, 9 k-points, further k-points of its own for the field's response): 3.7 min on 32 vCPUs (Intel Xeon).", "Together these used 2.2 vCPU-hours."]}}